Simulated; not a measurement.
{"formula": "Sr6ScCr(BO3)6", "space_group": "R-3", "property": "electronic permittivity and Born charges", "method": {"name": "HSE06 perturbation theory, with the ions held, on the structure from r²SCAN+U (U = 1 eV on Cr), in its magnetic order", "program": "dft", "known_error": "In our tests of HSE06 on 15 magnetic insulators, beside four in which it gave no value or didn't finish, the electronic permittivity was typically 6% from the measured one, and no crystal's mean error was much over 10%, except in two compounds of Eu, whose values were 20 and 51% too high."}, "notes": ["The indices and the reflectance, at normal incidence, hold well below the gap and above the vibrations, and the polarisability is by Clausius and Mossotti's relation. A single permittivity is a mean over directions, and the single index and the reflectance follow from the mean electronic permittivity. The principal indices are listed lowest first, and the birefringence is their spread.", "Tensors have x along a and y in the plane of a and b, and a Born tensor is that of the atom at its site's listed position, with a row for each direction of the field. An element's sites are numbered in the structure's order.", "The structure's stability wasn't tested in HSE06.", "The remaining notes are on the crystal's structure and ground state.", "In our tests on oxides, the gap in r²SCAN with a U missed measured ones by 0.5 eV on average, and was about as often too wide as too narrow.", "r²SCAN+U can choose the wrong magnetic order, or give one to a crystal that really has none."], "caution": "The crystal's structure or ground state is in some doubt; see the notes after the results.", "structure": {"cell": {"a": 12.069, "c": 9.062}, "sites": [["Sr", "18f", 0.0409, 0.4722, 0.3053], ["Sc", "3a", 0, 0, 0], ["Cr", "3b", 0, 0, 0.5], ["B", "18f", 0.0559, 0.1887, 0.2361], ["O", "18f", 0.0093, 0.2644, 0.1874], ["O", "18f", 0.0294, 0.8767, 0.1425], ["O", "18f", 0.0463, 0.1575, 0.3846]], "relaxed_in": "r²SCAN+U (U = 1 eV on Cr)", "starting_structure": "a calculated one from the Materials Cloud three-dimensional crystals database, as copied in the data set Massive Atomic Diversity"}, "values": {"electronic_permittivity": 3.08, "refractive_index": 1.76, "principal_refractive_indices": [1.744, 1.744, 1.78], "birefringence": 0.037, "reflectance_below_the_gap": 0.075, "electronic_polarisability_Å3_per_formula_unit": 37.3, "electronic_permittivity_tensor": [[3.04, 0, 0], [0, 3.04, 0], [0, 0, 3.17]], "born_charges_e": [{"site": "Sr", "mean": 2.53, "tensor": [[2.64, 0.26, 0.03], [0.23, 2.59, 0.05], [0.07, -0.1, 2.35]]}, {"site": "Sc", "mean": 3.67, "tensor": [[3.33, -0.25, 0], [0.25, 3.33, 0], [0, 0, 4.36]]}, {"site": "Cr", "mean": 3.15, "tensor": [[2.97, -0.09, 0], [0.09, 2.97, 0], [0, 0, 3.51]]}, {"site": "B", "mean": 2.14, "tensor": [[2.05, -0.81, -0.07], [-0.96, 1.51, -0.52], [-0.3, -0.3, 2.86]]}, {"site": "O1", "mean": -1.92, "tensor": [[-2.08, 0.43, -0.2], [0.62, -1.97, 0.33], [-0.21, 0.25, -1.71]]}, {"site": "O2", "mean": -1.97, "tensor": [[-2.04, 0.04, -0.41], [-0.05, -1.72, -0.05], [-0.54, -0.01, -2.15]]}, {"site": "O3", "mean": -1.92, "tensor": [[-1.44, 0.18, -0.21], [0.13, -1.65, 0.66], [-0.12, 0.63, -2.66]]}]}, "ground_state": {"method": "r²SCAN+U", "program": "dft", "energy_above_hull_meV_per_atom": 0, "magnetic_order": "ferromagnetic", "kind_of_order_is_decided_in_this_method": false}, "notes_on_the_results": {"notes": ["The remaining notes are on the crystal's structure and ground state.", "The magnetic order is undecided, since the lowest states are too close to rank with confidence. The spins lie 7.6 Å or more apart and hardly couple, so they would be paramagnetic at all but the lowest temperatures."]}, "run_times": {"this_property": ["HSE06 single point (32 atoms, 2×2×2 k-mesh, spin-polarised): 26 s on 16 vCPUs (AMD EPYC).", "HSE06 DFPT permittivity and Born charges with their ground state (32 atoms, 2×2×2 k-mesh, spin-polarised): 6.4 min on 32 vCPUs (AMD EPYC).", "Together these used 3.5 vCPU-hours."]}}